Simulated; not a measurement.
{"formula": "RbBi2", "space_group": "Fd-3m", "property": "sound speeds, the Debye temperature, and rough estimates of the thermal conductivity", "method": {"name": "Christoffel's equation for sound, starting from the crystal as relaxed in r²SCAN", "program": "VASP 6.6.1", "run_in": "r²SCAN", "by_quantity": ["Debye temperature, longitudinal speed of sound, transverse speed of sound: r²SCAN, from the elastic constants"], "in_general": "The elastic constants, from strained cells in the ground state's own method, give the speeds and the Debye temperature. Cahill's model gives the conductivity of a glass, and Slack's formula a rough one for the crystal, with no scattering calculated and the anharmonicity guessed from Poisson's ratio. In our test on 51 measured crystals, with r²SCAN's elastic constants, Slack's was typically off by a factor of 2.6, either way. The ground state's own program gives the stresses. Our own scripts fit the elastic constants to them, and apply the published formulas."}, "structure": {"origin_choice": 2, "cell": {"a": 9.603}, "sites": [["Rb", "8a", 0.125, 0.125, 0.125], ["Bi", "16d", 0.5, 0.5, 0.5]], "relaxed_in": "r²SCAN", "starting_structure": "a calculated one from the Materials Project"}, "values": {"longitudinal_sound_speed_of_a_polycrystal_in_km/s": 2.47, "shear_sound_speed_of_a_polycrystal_in_km/s": 1.16, "Debye_mean_of_the_sound_speeds_in_km/s": 1.31, "highest_sound_speed_in_any_direction_in_km/s": 2.5, "lowest_sound_speed_in_any_direction_in_km/s": 1.14, "acoustic_impedance_of_a_polycrystal_in_MRayl": 18.7, "Debye_temperature_from_the_elastic_constants_in_K": 117, "least_lattice_thermal_conductivity_at_300_K_by_Cahill's_model_in_W/(m_K)": 0.24, "lattice_thermal_conductivity_at_300_K_by_Slack's_formula_in_W/(m_K)": null}, "notes_on_the_results": {"notes": ["Sound, from the elastic constants by VASP's r²SCAN: in a polycrystal 2.47 km/s lengthwise and 1.16 in shear, from a bulk modulus of 32.6 GPa, a shear modulus of 10.2 GPa and a density of 7.55 g/cm³. Its acoustic impedance is 18.7 MRayl.", "The three waves' speeds in km/s are 2.50, 1.14 and 1.14 along a. Over all directions they range from 1.14 to 2.50.", "Debye temperature: 117 K, from a mean speed of 1.31 km/s, which is over the single crystal's directions and weights the slowest waves most.", "Cahill's model gives 0.24 W/(m K) at 300 K for the conductivity that its lattice would have as a glass, which is roughly the least that it could have.", "In r²SCAN it is a metal, whose electrons carry and scatter heat, so Slack's estimate is left out."]}, "run_times": {"this_calculation": ["The learned potential PET-OMat, finite-difference Hessian to precondition DFT's relaxation, 2 runs (6 atoms): 9 s each on 4 vCPUs (AMD EPYC).", "VASP, r²SCAN relaxation in a fixed cell for the elastic constants, 2 runs (6 atoms, 10×10×10 k-mesh, 2 steps): 8.3 to 8.7 min each on 32 vCPUs (AMD EPYC).", "Together these used 9.1 vCPU-hours."]}}